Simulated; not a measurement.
{"formula": "WHBr6", "space_group": "P-1", "property": "electric field gradients and quadrupole couplings", "method": {"name": "r²SCAN+U+rVV10 (U = 3 eV on W)", "program": "dft", "known_error": "In our tests on 74 crystals, none a known magnet or with a U, 83 quadrupole couplings lay typically 10% from the measured ones, but small ones can be far off, and in four salts with nearly degenerate d orbitals Fe's Mössbauer splittings were mostly 1.6 to 3 times too large."}, "notes": ["The gradients are for atoms at rest. Vzz is the tensor's principal value of largest size. A coupling is the size of eQVzz/h, for the isotope's tabulated quadrupole moment Q (Stone, IAEA, INDC(NDS)-0833, 2021). A site's number counts its element's sites in the structure's order.", "Spin–orbit coupling is left out, which can move the gradients at and beside W. In our tests it moved some heavy elements' by next to nothing, and Bi's in Bi₂Se₃ by over half.", "We haven't compared a gradient at W with measurement, so the known error doesn't cover it.", "The gradients are those of the magnetic state, whose order, uneven filling of the orbitals or slight distortion can give a site a gradient or an asymmetry that the structure's symmetry forbids. Where it makes a site's atoms differ, the largest is given. An NQR line leaves out the hyperfine field of that order, which would split it.", "Our tests had no ²H.", "The remaining notes are on the crystal's structure and ground state.", "The magnetic orders were compared without spin–orbit coupling, which is strong on W, and can change which is lowest.", "r²SCAN+U+rVV10 can choose the wrong magnetic order, or give one to a crystal that really has none."], "caution": "The crystal's structure or ground state is in some doubt; see the notes after the results.", "values": {"sites": {"W": {"Vzz_1e21_V_per_m2": -26.0, "asymmetry": 0.01}, "H": {"Vzz_1e21_V_per_m2": 0.48, "asymmetry": 0.28, "isotope": "2H", "quadrupole_coupling_size_MHz": 0.033, "highest_NQR_line_MHz": 0.027}, "Br1": {"Vzz_1e21_V_per_m2": 24.8, "asymmetry": 0.03, "Vzz_axis": "towards a neighbouring W", "isotope": "79Br", "quadrupole_coupling_size_MHz": 185, "highest_NQR_line_MHz": 92.6}, "Br2": {"Vzz_1e21_V_per_m2": 24.2, "asymmetry": 0.18, "Vzz_axis": "towards a neighbouring W", "isotope": "79Br", "quadrupole_coupling_size_MHz": 181, "highest_NQR_line_MHz": 91.0}, "Br3": {"Vzz_1e21_V_per_m2": -32.5, "asymmetry": 0.46, "Vzz_axis": "at 90° to the line to its nearest atom, an H", "isotope": "79Br", "quadrupole_coupling_size_MHz": 243, "highest_NQR_line_MHz": 126}}}, "structure": {"cell": {"a": 6.492, "b": 6.447, "c": 6.922, "alpha": 91.15, "beta": 115.12, "gamma": 119.69}, "sites": [["W", "1a", 0, 0, 0], ["H", "1d", 0.5, 0, 0], ["Br", "2i", 0.1424, 0.235, 0.7545], ["Br", "2i", 0.1649, 0.3923, 0.247], ["Br", "2i", 0.4779, 0.0745, 0.2251]], "relaxed_in": "r²SCAN+U+rVV10 (U = 3 eV on W)", "starting_structure": "a calculated one from the Alexandria database"}, "ground_state": {"method": "r²SCAN+U+rVV10", "program": "dft", "energy_above_hull_meV_per_atom": 23, "magnetic_order": "antiferromagnetic"}, "notes_on_the_results": {"notes": ["By Löwdin's projections, Br1's p orbital along the axis of Vzz holds 1.62 electrons, and the two across it 1.83 each on average; Br2's p orbital along the axis of Vzz holds 1.62 electrons, and the two across it 1.82 each on average; Br3's p orbital along the axis of Vzz holds 1.91 electrons, and the two across it 1.62 each on average. These counts move charge from anions to cations, so they compare only between sites with like neighbours, and to about 0.03 electron. In our tests such counts followed large changes of a gradient, but not always those of about 10%.", "The remaining notes are on the crystal's structure and ground state.", "The electrons with a U may settle in several states, and this is the lowest that a search found in this cell.", "The gap in r²SCAN+U+rVV10 may be too narrow, but a U on Mo or W can also open a gap in a crystal that is really a metal."]}, "run_times": {"this_property": ["r²SCAN+U+rVV10 single point with electric field gradients (16 atoms, 108 k-points, spin-polarised): 51 s on 16 vCPUs (Intel Xeon).", "r²SCAN+U+rVV10 single point (16 atoms, 108 k-points, spin-polarised): 45 s on 16 vCPUs (Intel Xeon).", "Together these used 26 vCPU-minutes."]}}